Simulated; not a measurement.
{"formula": "FeMoN2", "space_group": "P6_3/mmc", "property": "altermagnetism and spin splitting", "method": {"name": "r²SCAN", "program": "dft", "known_error": "Its classing of a given order agreed with a second analysis for all 137 antiferromagnets in our tests, and r²SCAN overstated the largest splitting by 40% in the one metal that we set against photoemission (Yang et al., arXiv:2405.12575)."}, "notes": ["The remaining notes are on the crystal's structure and ground state.", "r²SCAN can give a metal moments that are too large, or that the real one lacks, and can choose the wrong order."], "caution": "Some of these results are doubtful; see the notes after them.", "structure": {"cell": {"a": 2.865, "c": 10.928}, "sites": [["Fe", "2a", 0, 0, 0], ["Mo", "2b", 0, 0, 0.25], ["N", "4f", "1/3", "2/3", 0.1303]], "relaxed_in": "r²SCAN", "starting_structure": "a calculated one from the Open Quantum Materials Database"}, "values": {"is_altermagnet": true, "largest_spin_moment_within_a_sphere_μB": 3.35, "wave_type": "g", "mean_splitting_in_the_top_1_eV_of_filled_states_eV": 0.034, "mean_splitting_in_the_bottom_1_eV_of_empty_states_eV": 0.016, "largest_splitting_in_those_filled_states_eV": 0.278, "largest_spin_polarisation_of_a_current_percent": 0, "is_clearly_below_other_sorts_of_order": null, "best_other_order_less_best_altermagnet_meV_per_magnetic_atom": 11}, "ground_state": {"method": "r²SCAN", "program": "dft", "energy_above_hull_meV_per_atom": 0, "magnetic_order": "antiferromagnetic"}, "notes_on_the_results": {"notes": ["Those differ slightly, which adds to the error of any difference between the runs, and can by itself fail a check.", "In the calculated order, spins are parallel out to 4.96 Å, and opposed in all of the Fe–Fe pairs at 5.46 Å and in none at 5.73 Å. The real crystal's pattern can be another.", "It is an altermagnet, of g-wave type. No translation or inversion takes one spin's atoms to the other's, but a sixfold screw rotation does. So the two spins' bands are split, with a sign that changes across four surfaces through Γ. Of the orders that were searched, the best that isn't an altermagnet lies 11 meV per Fe higher. That compares the best order of each sort on the structure and k-points of the search's rougher runs, and so leaves out what each gains by relaxing. The two oppose about the same shares of the near pairs of spins, so a list of orders by those shares may show them as one. An order that alternates from cell to cell is no altermagnet. For each of the 3 distinct ways to double the cell, the one that is most like this order was also run, with no atom moved from this order's own relaxed structure. The lowest of those, which alternates across the (001) planes, lies 12 meV per Fe higher. The energy that is given for the best other order counts the lowest of the doubled cells too.", "The splittings leave out spin–orbit coupling, and are between each band and the same band of the other spin at its k-point. A mean splitting is over a mesh of 1,009 k-points that is skewed to keep off the planes where symmetry allows no splitting. The largest splitting found in the top 1 eV of the filled states is 0.28 eV, between −0.90 and −0.62 eV from the Fermi level, at a point near k = (0.13, 0, 0.33). Bands are paired in order of energy, which understates a splitting where they cross. By its symmetry, a current is unpolarised in every direction. Here k is in the reciprocal axes of the conventional cell.", "The remaining notes are on the crystal's structure and ground state.", "The Fe ions lie on a symmetry axis and, by a rough count from the net moment, may have their d level partly filled, and no run started from a Jahn–Teller distortion that alternates from ion to ion. So r²SCAN could have missed a gap that needs such a distortion, or an order of the orbitals or charges."]}, "run_times": {"this_property": ["r²SCAN single point with band energies (8 atoms, 1,445 k-points, bands at 504 k-points, spin-polarised): 32 s on 16 vCPUs (AMD EPYC).", "r²SCAN single point, 2 runs (spin-polarised): 33 s (8 atoms, 784 k-points) and 57 s (16 atoms, 392 k-points) on 4 vCPUs (AMD EPYC).", "r²SCAN single point, 2 runs (16 atoms, 392 k-points, spin-polarised): 20 to 31 s each on 16 vCPUs (AMD EPYC).", "Together these used 28 vCPU-minutes."]}}